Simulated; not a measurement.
{"formula": "BiSc2WO8", "space_group": "Cmmm", "property": "relaxed structure and formation energy", "method": {"name": "r²SCAN", "program": "dft", "known_error": "On oxides and halides in our tests, it missed measured formation enthalpies by 0.07 eV per atom and volumes by 1% on average. Its competing phases and elements may have used any of our builds. Put on one zero, their energies agreed within 0.13 meV per atom in nine of ten, but about one magnetic run in fifty ended in another state."}, "notes": ["A learned potential took the relaxation's first steps, and DFT finished it. No distortion of lower symmetry was looked for, except any that an order of spins or orbitals brings, so the crystal may be unstable against one.", "The values with spin–orbit coupling rest on a further run, with no atom moved. All the others leave it out. In our tests on four compounds of Pb, formation energies lay 0.12 eV per atom below measured enthalpies on average without the coupling, and 0.03 below with it.", "The hull is built from a list of measured and predicted phases of these elements, in the same method. Most of those were relaxed by a learned potential and then loosely by DFT, which in a few left the potential's cell as it was.", "In our tests the cohesive energies of 22 transition metals missed by 0.4 eV per atom on average, and a compound carries its elements' errors in proportion.", "Without spin–orbit coupling, which lowers free atoms of Tl, Pb, Bi and Po, the cohesive energy is too high.", "The states at the Fermi level are averaged over about 0.1 eV.", "A label such as O1 counts that element's sites, in the structure's order.", "The formation energy is relative to rhombohedral Bi, hcp Sc (ferromagnetic in r²SCAN, unlike the real metal; the moments lower that metal by about 40 meV per Sc atom), bcc W and O₂ molecules.", "Our list of phases has no other structure of this formula, so none was compared."], "values": {"formation_energy_eV_per_atom": -2.622, "energy_above_hull_meV_per_atom": 81, "cohesive_energy_eV_per_atom": 6.04, "band_gap_eV": 0.0, "states_at_fermi_level_per_eV_per_atom": 0.14, "unenhanced_sommerfeld_coefficient_mJ_per_K2_per_mol_of_atoms": 0.32, "density_g_per_cm3": 6.75, "volume_Å3_per_atom": 12.52, "magnetic_order": "none", "formation_energy_with_spin_orbit_eV_per_atom": -2.576, "band_gap_with_spin_orbit_eV": 0.0, "states_at_fermi_level_with_spin_orbit_per_eV_per_atom": 0.14, "dimensions_of_bonding": 3, "is_polar": false, "nearest_neighbours_Å": {"W–O": 1.92, "Sc–O": 2.08, "Bi–O": 2.13}, "neighbours": {"Bi": "6 O (2 at 2.13 and 4 at 2.27 Å) [BiO₆ octahedron, angles 71 to 109°]", "Sc": "6 O (2 at 2.08 and 4 at 2.13 Å) [ScO₆ octahedron, angles 72 to 102°]", "W": "6 O (2 at 1.92 and 4 at 1.93 Å) [WO₆ octahedron, angles 86 to 94°]", "O1": "2 Sc at 2.08 Å and 1 Bi at 2.13 Å", "O2": "1 W at 1.92 Å and 2 Sc at 2.13 Å", "O3": "1 W at 1.93 Å, 1 Sc at 2.13 Å and 1 Bi at 2.27 Å"}, "shortest_distances_of_other_pairs_Å": {"Sc–Sc": 3.17, "Bi–W": 3.26, "Sc–W": 3.71, "Bi–Sc": 3.75}, "lowest_mixture_of_other_formulas": [{"formula": "Sc6WO12", "space_group": "R-3", "share_of_atoms": 0.396, "formation_energy_eV_per_atom": -3.56, "structure_is_from": "Alexandria"}, {"formula": "Bi2WO6", "space_group": "Pca2_1", "share_of_atoms": 0.375, "formation_energy_eV_per_atom": -1.844, "structure_is_from": "the Materials Project"}, {"formula": "Sc2WO6", "space_group": "P321", "share_of_atoms": 0.188, "formation_energy_eV_per_atom": -3.208, "structure_is_by_analogy": true}, {"formula": "O2", "space_group": "C2/m", "share_of_atoms": 0.042, "formation_energy_eV_per_atom": -0.028, "structure_is_from": "the Materials Project"}], "energy_above_that_mixture_meV_per_atom": 81}, "structure": {"cell": {"a": 6.708, "b": 6.864, "c": 6.525}, "sites": [["Bi", "2a", 0, 0, 0], ["Sc", "4l", 0, 0.5, 0.2574], ["W", "2d", 0, 0, 0.5], ["O", "4g", 0.3178, 0, 0], ["O", "4h", 0.2869, 0, 0.5], ["O", "8n", 0, 0.1912, 0.2835]], "relaxed_in": "r²SCAN", "before_relaxation": {"source": "a calculated one from the Alexandria database", "space_group": "Cmmm", "cell": {"a": 6.784, "b": 6.962, "c": 6.619}, "sites": [["Bi", "2a", 0, 0, 0], ["Sc", "4l", 0, 0.5, 0.2582], ["W", "2d", 0, 0, 0.5], ["O", "4g", 0.321, 0, 0], ["O", "4h", 0.2893, 0, 0.5], ["O", "8n", 0, 0.1922, 0.2838]]}}, "notes_on_the_results": {"notes": ["Through its 6 O, Bi shares edges with 2 W, and corners with 8 Sc. Through its 6 O, Sc shares edges with 2 Sc, and corners with 4 Bi and 4 W. Through its 6 O, W shares edges with 2 Bi, and corners with 8 Sc.", "No lower state came from starting with parallel spins.", "Its Fermi level lies about 1.0 eV below a gap of about 0.9 eV, with 1 hole between them for every 12 atoms."]}, "run_times": {"relaxation_and_ground_state": ["The learned potential PET-MAD, first guess at the structure, which DFT may not use (12 atoms): 11 s on 4 vCPUs (AMD EPYC).", "r²SCAN single point, 4 runs (12 atoms): from 7 s (108 k-points, light settings) to 12 s (108 k-points, spin-polarised, light settings) on 4 vCPUs (AMD EPYC), summing to 39 s.", "r²SCAN single point (12 atoms, 640 k-points): 9 s on 16 vCPUs (AMD EPYC).", "r²SCAN relaxation (12 atoms, 256 k-points, 6 steps): 11 s on 16 vCPUs (AMD EPYC).", "r²SCAN single point with band energies (12 atoms, 300 k-points, bands at 244 k-points): 8 s on 16 vCPUs (AMD EPYC).", "r²SCAN single point with density of states (12 atoms, 108 k-points, 864-point k-mesh for the density of states): 7 s on 16 vCPUs (AMD EPYC).", "r²SCAN+SOC single point with density of states (12 atoms, 108 k-points, 864-point k-mesh for the density of states): 24 s on 16 vCPUs (AMD EPYC).", "Together these used 19 vCPU-minutes."]}}